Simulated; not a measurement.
{"formula": "Sc5Ga3", "space_group": "P6_3/mcm", "property": "relaxed structure and ground state", "method": {"name": "revPBE+D3", "program": "dft", "in_general": "The crystal is relaxed with density functional theory in a plane-wave PAW code, using revPBE+D3, with spin. That is revPBE, a GGA functional, with the D3(BJ) correction for dispersion forces. DFT starts from a learned potential's guess (PET-MAD or PET-OMat) where that lies near the starting structure, and from the starting structure too where the guess goes far. A few collinear magnetic orders are tried wherever a moment survives, and the relaxation keeps the starting symmetry unless such an order lowers it. All this is at 0 K, for perfectly ordered crystals, without zero-point energy, spin–orbit coupling or a Hubbard U."}, "values": {"volume_Å3_per_atom": 20.0, "density_g_per_cm3": 4.5, "formation_energy_eV_per_atom": -0.57, "band_gap_eV": 0.0, "magnetic_order": "none"}, "structure": {"cell": {"a": 7.991, "c": 5.786}, "sites": [["Sc", "4d", "1/3", "2/3", 0], ["Sc", "6g", 0.2381, 0, 0.25], ["Ga", "6g", 0.5991, 0, 0.25]], "relaxed_in": "revPBE+D3", "starting_structure": "a calculated one from the Materials Project", "before_relaxation": {"space_group": "P6_3/mcm", "cell": {"a": 8.092, "c": 5.948}, "sites": [["Sc", "4d", "1/3", "2/3", 0], ["Sc", "6g", 0.2447, 0, 0.25], ["Ga", "6g", 0.603, 0, 0.25]]}}, "notes_on_the_results": {"notes": ["Relaxed Sc₅Ga₃: space group P6_3/mcm, 16 atoms in the primitive cell, 20.00 Å³ per atom, 4.50 g/cm³", "Neighbours: Sc1 has 6 Ga at 2.84 Å and 8 Sc (2 at 2.89 and 6 at 3.43 Å). Sc2 has 5 Ga (2 at 2.79, 1 at 2.88 and 2 at 3.17 Å) and 10 Sc (2 at 3.30, 4 at 3.43 and 4 at 3.46 Å). Ga has 9 Sc at 2.79 to 3.17 Å and 2 Ga at 3.30 Å.", "Formation energy: −0.570 eV per atom, from hcp Sc (space group P6_3/mmc) and α-Ga (space group Cmce).", "Magnetism: no moments. No lower state came from starting with parallel or opposed spins.", "Band gap (revPBE+D3): none, so it is a metal. The density of states at the Fermi level, averaged over about 0.1 eV, is 1.23 per eV per atom."]}, "run_times": {"this_calculation": ["The learned potential PET-MAD, first guess at the structure, which DFT may not use (16 atoms): 12 s on 4 vCPUs (Intel Xeon).", "revPBE+D3 single point, 14 runs (16 atoms): from 13 s (150 k-points, light settings) to 61 s (150 k-points, spin-polarised, light settings) on 4 vCPUs, summing to 6.7 min.", "revPBE+D3 single point, 5 runs (spin-polarised, light settings): from 29 s to 52 s (both of those: 16 atoms, 150 k-points) on 16 vCPUs, summing to 3.3 min.", "revPBE+D3 relaxation, 2 runs (16 atoms): 7 s (150 k-points, 5 steps) and 13 s (441 k-points, 4 steps) on 16 vCPUs.", "revPBE+D3 single point with band energies (16 atoms, 175 k-points, bands at 96 k-points): 11 s on 16 vCPUs (AMD EPYC).", "s-dftd3, D3 dispersion energies at several volumes (16 atoms): 1 s on 4 vCPUs (AMD EPYC).", "Together these used 89 vCPU-minutes."]}}